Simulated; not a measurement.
{"formula": "CsBiNb2O7", "space_group": "Pmc2_1", "property": "piezoelectric response", "method": {"name": "r²SCAN, from the Berry phases and stresses of strained cells, the Born charges and the vibrations at Γ, at 0 K", "program": "dft", "known_error": "In our tests of r²SCAN on three crystals like wurtzite, d₃₃ was 2 to 20% from the measured one, and a soft crystal's coefficients, or those whose electrons' and atoms' parts largely cancel, can be much further off."}, "notes": ["The coefficients are the independent ones of one domain, in Voigt's notation, with x along a and y in the plane of a and b. e is for a held strain, and d for a free crystal. Both change sign in the inverted crystal.", "The values leave out spin–orbit coupling."], "structure": {"cell": {"a": 11.539, "b": 5.417, "c": 5.495}, "sites": [["Cs", "2a", 0, 0.2426, 0], ["Bi", "2b", 0.5, 0.223, 0.0585], ["Nb", "4c", 0.2932, 0.2543, 0.4933], ["O", "2b", 0.5, 0.1773, 0.4547], ["O", "4c", 0.1409, 0.2752, 0.4968], ["O", "4c", 0.3169, 0.0547, 0.1737], ["O", "4c", 0.3409, 0.4664, 0.7626]], "relaxed_in": "r²SCAN", "starting_structure": "a calculated one from the Materials Project"}, "values": {"largest_longitudinal_e_C_per_m2": 2.64, "largest_longitudinal_d_pC_per_N": 18.8, "largest_shear_d_pC_per_N": 34.0, "size_of_hydrostatic_d_pC_per_N": 13.2, "largest_longitudinal_g_mV_m_per_N": 60.3, "largest_thickness_coupling_k2_percent": 14.4, "largest_shear_thickness_coupling_k2_percent": 20.4, "largest_clamped_film_e31f_C_per_m2": 1.15, "largest_harvesting_figure_GPa": 3.9, "e_C_per_m2": {"e15": 0.05, "e24": 2.31, "e31": 0.26, "e32": 1.17, "e33": 1.66}, "d_pC_per_N": {"d15": 1.8, "d24": 34.0, "d31": -6.1, "d32": 6.9, "d33": 12.5}, "elastic_constants_GPa": {"C11": 80.4, "C12": 39.7, "C13": 38.2, "C22": 145, "C23": 33.5, "C33": 133, "C44": 68.2, "C55": 29.4, "C66": 31.0}}, "ground_state": {"method": "r²SCAN", "program": "dft", "energy_above_hull_meV_per_atom": 0, "magnetic_order": "none"}, "notes_on_the_results": {"notes": ["The longitudinal e is largest in size along (x, y, z) = (0.00, 0.73, 0.68), at +2.64 C/m². Of that, −0.04 comes from the electrons with the atoms held, and +2.68 from the atoms' shifts.", "A plate's most nearly longitudinal thickness vibration has a coupling k² of up to 14.4%, with the plate's normal along (x, y, z) = (0.00, 0.69, 0.72). Along it, the static permittivity with the cell held is 29.9, and the stiffness against stretching is 154 GPa. A shear thickness vibration's k² is up to 20.4%, with the normal along b. Its motion is along (x, y, z) = (0.00, 0.00, 1.00), with an e of 2.31 C/m² in size and a stiffness at zero field of 68.2 GPa. The static permittivity along that normal is 34.6.", "In a film that its substrate holds in the plane, the transverse coefficient e₃₁,f, which is the charge on its faces for a stretch in the plane, is up to 1.15 C/m² in size, with the film's normal along (x, y, z) = (0.00, 0.83, 0.55). With that normal, e₃₁,f is −1.15 C/m² for a stretch along (x, y, z) = (0.00, −0.55, 0.83), against −0.47 for one across that. Of the −1.15, +0.02 comes from the electrons with the atoms held, and −1.17 from the atoms' shifts, to which the vibration at 171 cm⁻¹ (55% O and 44% Nb, by kinetic energy) gives −0.66. The harvesting figure e₃₁,f²/ε is up to 3.9 GPa, with the normal along (x, y, z) = (0.00, 0.82, 0.57), where e₃₁,f is 1.14 C/m² in size and the film's relative permittivity is 37.6.", "In size, the largest longitudinal d is 18.8 pC/N, along (x, y, z) = (0.00, 0.72, 0.69). The largest voltage coefficient g of a plate with electrodes on its faces, which is d over the free crystal's permittivity, both along its normal, is 60.3 mV m/N, along (x, y, z) = (0.00, 0.61, 0.79). The largest shear coefficient of any cut is 34.0 pC/N in size, with the field along b, and the shear in a plane that contains the field. The hydrostatic coefficient, which is the polarisation that an equal pressure on all sides gives, is 13.2 pC/N in size. For a field along the polar axis, in whichever sense gives the larger result, the least of the three principal strain coefficients is −6.1 pC/N.", "The remaining notes are on the crystal's structure and ground state.", "Without spin–orbit coupling, a wide gap in r²SCAN of an oxide of Bi is typically within about 10% of the measured edge of absorption."]}, "run_times": {"this_property": ["r²SCAN DFPT Γ-point phonons, permittivity and Born charges with their ground state (22 atoms, 36 k-points, further k-points of its own for the field's response): 1.7 min on 16 vCPUs (Intel Xeon).", "r²SCAN single point with Berry-phase polarisation (22 atoms, 75 k-points): 31 s on 4 vCPUs (Intel Xeon).", "r²SCAN single point with Berry-phase polarisation, 6 runs (22 atoms, 75 k-points): 7 to 19 s each on 16 vCPUs, summing to 86 s.", "Together these used 52 vCPU-minutes."]}}